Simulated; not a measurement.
{"formula": "Ca3Fe2Mo2O12", "space_group": "P1", "property": "relaxed structure and formation energy", "method": {"name": "r²SCAN+U (U = 2.5 eV on Fe and 2.7 eV on Mo)", "program": "dft", "known_error": "On oxides and halides with a U in our tests, it missed measured formation enthalpies by 0.03 eV per atom and volumes by 1% on average. Its competing phases and elements may have used any of our builds. Put on one zero, their energies agreed within 0.13 meV per atom in nine of ten, but about one magnetic run in fifty ended in another state."}, "notes": ["A learned potential took the relaxation's first steps, and DFT finished it. No distortion of lower symmetry was looked for, except any that an order of spins or orbitals brings, so the crystal may be unstable against one.", "The hull is built from a list of measured and predicted phases of these elements, in the same method. Most of those were relaxed by a learned potential and then loosely by DFT, which in a few left the potential's cell as it was.", "The energies of the metals with a U, and of O₂, F₂ and Cl₂, each have a shift that is fitted to measured formation enthalpies.", "A label such as Ca1 counts that element's sites, in the structure's order.", "The formation energy is relative to fcc Ca, Fe's fitted energy, Mo's fitted energy and O₂'s fitted energy.", "Our list of phases has no other structure of this formula, so none was compared.", "The relaxed crystal is itself among the listed phases, one from the Materials Project.", "Its gap is called direct or indirect in the zone of the magnetic cell, which is twice as large as the crystal's primitive cell and folds its bands.", "In our tests on oxides, the gap in r²SCAN with a U missed measured ones by 0.5 eV on average, and was about as often too wide as too narrow.", "r²SCAN+U can choose the wrong magnetic order, or give one to a crystal that really has none."], "structure": {"cell": {"a": 5.351, "b": 5.462, "c": 7.679, "alpha": 89.8, "beta": 89.77, "gamma": 89.8}, "sites": [["Ca", "1a", 0, 0, 0], ["Ca", "1a", 0.0155, 0.0912, 0.4982], ["Ca", "1a", 0.4937, 0.6022, 0.498], ["Fe", "1a", 0.004, 0.5546, 0.2536], ["Fe", "1a", 0.502, 0.0622, 0.7427], ["Mo", "1a", 0.0006, 0.5444, 0.7623], ["Mo", "1a", 0.5115, 0.0613, 0.2349], ["O", "1a", 0.0785, 0.5573, 0.9915], ["O", "1a", 0.2119, 0.8288, 0.7073], ["O", "1a", 0.2216, 0.8461, 0.2855], ["O", "1a", 0.2877, 0.341, 0.6923], ["O", "1a", 0.3052, 0.3264, 0.2998], ["O", "1a", 0.4289, 0.0713, 0.003], ["O", "1a", 0.5842, 0.0267, 0.4927], ["O", "1a", 0.7156, 0.7765, 0.2106], ["O", "1a", 0.7312, 0.7516, 0.7804], ["O", "1a", 0.8055, 0.2444, 0.2138], ["O", "1a", 0.823, 0.2443, 0.7802], ["O", "1a", 0.9215, 0.5286, 0.5011]], "relaxed_in": "r²SCAN+U (U = 2.5 eV on Fe and 2.7 eV on Mo)", "before_relaxation": {"source": "a calculated one from the Alexandria database", "space_group": "P1", "cell": {"a": 5.419, "b": 5.531, "c": 7.755, "alpha": 89.93, "beta": 89.88, "gamma": 89.71}, "sites": [["Ca", "1a", 0, 0, 0], ["Ca", "1a", 0.0165, 0.0913, 0.4987], ["Ca", "1a", 0.4953, 0.5999, 0.4997], ["Fe", "1a", 0.0073, 0.5496, 0.2502], ["Fe", "1a", 0.5044, 0.0599, 0.7465], ["Mo", "1a", 0.0026, 0.5448, 0.7589], ["Mo", "1a", 0.5121, 0.0566, 0.2379], ["O", "1a", 0.0786, 0.5602, 0.9919], ["O", "1a", 0.2145, 0.83, 0.7058], ["O", "1a", 0.2221, 0.844, 0.2874], ["O", "1a", 0.2899, 0.3395, 0.6929], ["O", "1a", 0.3041, 0.3277, 0.3011], ["O", "1a", 0.4273, 0.07, 0.0031], ["O", "1a", 0.5865, 0.0252, 0.4936], ["O", "1a", 0.7193, 0.7752, 0.21], ["O", "1a", 0.7313, 0.7554, 0.7807], ["O", "1a", 0.8067, 0.2448, 0.2135], ["O", "1a", 0.8221, 0.2446, 0.7814], ["O", "1a", 0.9211, 0.5273, 0.501]]}}, "values": {"formation_energy_eV_per_atom": -2.388, "energy_above_hull_meV_per_atom": 101, "band_gap_eV": 2.14, "gap_is_direct": false, "least_direct_gap_eV": 2.21, "density_g_per_cm3": 4.56, "volume_Å3_per_atom": 11.81, "magnetic_order": "antiferromagnetic", "kind_of_order_is_decided_in_this_method": true, "net_moment_μB_per_formula_unit": 0.0, "dimensions_of_bonding": 3, "is_polar": true, "nearest_neighbours_Å": {"Mo–O": 1.81, "Fe–O": 1.94, "Ca–O": 2.32}, "neighbours": {"Ca1": "10 O (8 at 2.33 to 2.68 and 2 at 3.07 to 3.08 Å) [2 more O at 3.35 to 3.37 Å]", "Ca2 and Ca3": "8 O at 2.32 to 2.68 Å [more O from 3.06 Å]", "Fe1 and Fe2": "6 O at 1.94 to 2.11 Å [FeO₆ octahedron, angles 83 to 98°]", "Mo1 and Mo2": "6 O at 1.81 to 2.05 Å [MoO₆ octahedron, uneven bonds, angles 83 to 98°]", "O1": "1 Mo at 1.81 Å, 1 Fe at 2.05 Å (Mo–O–Fe 155°) and 2 Ca at 2.45 and 3.07 Å", "O2 and O3": "1 Mo at 1.97 to 1.99 Å, 1 Fe at 1.99 to 2.03 Å (Mo–O–Fe 155°) and 3 Ca at 2.38 to 2.68 Å", "O4, O5, O7, O9, O10 and O11": "1 Fe at 1.94 to 2.11 Å, 1 Mo at 1.83 to 2.03 Å (Fe–O–Mo 148 to 160°) and 2 Ca at 2.34 to 2.65 Å", "O6": "1 Mo at 1.84 Å, 1 Fe at 2.04 Å (Mo–O–Fe 155°) and 1 Ca at 2.33 Å", "O8 and O12": "1 Mo at 1.91 to 2.05 Å, 1 Fe at 1.95 to 1.99 Å (Mo–O–Fe 154 to 157°) and 2 Ca at 2.32 to 2.68 Å"}, "shortest_distances_of_other_pairs_Å": {"Ca–Mo": 3.09, "Ca–Fe": 3.11, "Ca–Ca": 3.69, "Fe–Mo": 3.76}, "lowest_mixture_of_other_formulas": [{"formula": "CaMoO4", "space_group": "I4_1/a", "share_of_atoms": 0.632, "formation_energy_eV_per_atom": -2.662, "structure_is_from": "the Materials Project"}, {"formula": "CaFe2O4", "space_group": "Pnma", "share_of_atoms": 0.368, "formation_energy_eV_per_atom": -2.192, "structure_is_from": "the Materials Project"}], "energy_above_that_mixture_meV_per_atom": 101}, "notes_on_the_results": {"notes": ["Through its 10 O, Ca1 shares faces with 2 Fe and 2 Mo, edges with 2 Ca, 2 Fe and 2 Mo, and corners with 8 Ca. Through its 8 O, Ca2 shares faces with 1 Fe and 1 Mo, edges with 4 Ca, 2 Fe and 2 Mo, and corners with 2 Ca, 1 Fe and 1 Mo. Through its 8 O, Ca3 shares faces with 1 Fe and 1 Mo, edges with 2 Ca, 2 Fe and 2 Mo, and corners with 6 Ca, 1 Fe and 1 Mo. Through its 6 O, each Fe shares faces with 2 Ca, edges with 3 Ca, and corners with 1 Ca and 6 Mo. Through its 6 O, each Mo shares faces with 2 Ca, edges with 3 Ca, and corners with 1 Ca and 6 Fe.", "Occupations of the d shells' natural orbitals, out of 1 for each spin, with U = 2.5 eV on Fe and 2.7 eV on Mo: Fe1, majority 1.00 × 2, 0.99 × 3 and minority 0.25, 0.24, 0.11, 0.10 × 2; Fe2, majority 1.00 × 2, 0.99 × 2, 0.98 and minority 0.25, 0.24, 0.11, 0.10 × 2; Mo1, 0.41 × 2, 0.39, 0.38, 0.36 in both spins; Mo2, 0.42, 0.41, 0.38, 0.37 × 2 in both spins."]}, "run_times": {"relaxation_and_ground_state": ["The learned potential PET-OMat, first guess at the structure, which DFT may not use (19 atoms): 8 s on 4 vCPUs (Intel Xeon).", "r²SCAN+U single point, 26 runs (spin-polarised): from 10 s (19 atoms, 36 k-points, light settings) to 86 s (38 atoms, 96 k-points) on 16 vCPUs, summing to 11 min.", "r²SCAN+U single point (19 atoms, 36 k-points, light settings): 22 s on 4 vCPUs (AMD EPYC).", "r²SCAN+U relaxation (19 atoms, 36 k-points, spin-polarised, 6 steps): 21 s on 16 vCPUs (AMD EPYC).", "r²SCAN+U single point with band energies, 3 runs (38 atoms, 96 k-points, spin-polarised): from 2.0 min (bands at 15 k-points) to 2.7 min (bands at 69 k-points) on 16 vCPUs (AMD EPYC), summing to 7.1 min.", "Together these used 4.9 vCPU-hours."]}}